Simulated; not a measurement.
{"what": "The passage of one Cu atom through monolayer 1H-WSe₂ with one Se vacancy in the upper face.", "series": ["Metals through monolayer 1H-WSe₂ with one Se vacancy in the upper face (the metal changes)", "Cu through openings in monolayer 1H-WSe₂ (the opening changes)", "Cu through sheets with one chalcogen vacancy in the upper face (the sheet changes)"], "method": "Plane-wave PAW DFT in our DFT code, with a smooth cutoff about 450 eV, Gaussian smearing of 0.01 eV, a dipole correction and a search for lower electronic states at each minimum and top. Structures, and every value that names no other method, are from r²SCAN+rVV10 on Γ alone, at its own lattice constant. The values of HSE06+rVV10, rev-vdW-DF2, RPBE are single points at those structures, and not their own minima or saddles. HSE06's rVV10 has our DFT code's own fitted damping. RPBE has no dispersion. Each value under energies includes the change that r²SCAN+rVV10 gave on a Γ-centred 3×3 k-mesh. The periodic cell is neutral, with one guest, and the sheet free-standing, with no substrate, metal film or field. Energies are static, with no zero-point or thermal terms, and with collinear spin and no spin–orbit coupling.", "search": "The learned potential PET-MAD-S 1.6 proposed the structures: it dropped the atom on up to ten spots of each face (or of one, where they're alike) and put it at 16 random places in the sheet, all within 2.5 Å of the defect's middle, and relaxed 14 ways through, of which 3 had their minima relaxed in DFT. The minima and tops given here were then relaxed in r²SCAN+rVV10, with every atom free and the cell fixed, the tops by a climbing elastic band. The atom was also dropped into the widest channel in r²SCAN+rVV10 itself. The path is the lowest over all those hops, which may be joined through copies by symmetry. Hops that looked far lower than the highest weren't climbed. No path was tried on which the atom stays behind in place of one of the sheet's, so a lower route may exist.", "lab_check": "The barriers are unchecked, as we found no measured one for a metal's passage through a known opening. Against related measurements, mostly on supported sheets or bulk crystals, r²SCAN+rVV10 missed two of our marks. Taking a top under the free atom's energy plus 0.3 eV as passable, it gave 4 of 5 reported outcomes (3 of them inferred with DFT's help), but not the only one that was blocked, Au at bilayer silica. For K on graphene it gave a binding 46% (0.46 eV) stronger, and a height just over 7% lower, than those on graphite, against marks of 25% and 7%. It met our marks on 6 bond lengths in graphene's holes (1.2% off on average; 4 are EXAFS fits of N-doped carbon powders) and on adatoms' sites and magnetism (5 of 6 right, but not Co's site).", "known_errors": "The search can miss a lower path or minimum. A second one, with other random starts and twice the effort, moved 5 of 58 random cases' barriers by over 0.1 eV: one down by 0.4 eV (53%), and four up by 8 to 14%. Another learned potential led DFT to a barrier over 0.1 eV lower in 2 of 27 (by 4 to 5%), and to such a deeper minimum in 1 of 28 (by 7% of its binding). Cells about twice as large moved 10 barriers by 0.05 eV on average (1.5% of their mean, but 45% of the smallest), and their binding energies by up to 7%, though the cases that depend most on the k-mesh weren't among them. In 4 cases VASP, on the same structures, differed by up to 0.02 eV in the barrier (at most 8%) and up to 0.13 eV in the binding energy (29% of that one).", "definitions": "A minimum counts if the guest has pulled none of the sheet's atoms from its place and lies within 3.3 Å of the defect's axis, or else only where no other was found. A landing is the lowest such one that an atom dropped from that side relaxed into, which can lie within the sheet, or at which the proposed paths stopped at over 2.2 Å from the middle on that side, if the way from there has the same top. A barrier is the path's top over that landing, so it leaves out the energy to get away again afterwards. The binding energy is the free atom's and the empty sheet's, less that of the deepest minimum that counts, which needn't lie on the path. A height is over the sheet's middle plane, as that lies about the atom. The solid metal is fcc Cu.", "empty_sheet": {"cell": "W27Se53", "unstrained_lattice_constant_A": 3.299, "faces_are_alike": false, "widest_straight_channel_radius_to_the_nuclei_A": 1.81, "cell_moment_muB": {"r²SCAN+rVV10": 0.0, "HSE06+rVV10": 0.0, "rev-vdW-DF2": 0.0, "RPBE": 0.0}, "highest_filled_and_lowest_empty_level_from_the_upper_vacuum_eV": {"r²SCAN+rVV10": [-5.37, -4.03], "HSE06+rVV10": [-5.6, -3.85]}, "about": "This is the lowest form that was found from starts near the plain cut. One whose atoms have hopped to other sites could be lower.", "largest_move_as_the_opening_relaxed_A": 0.21}, "free_atom_moment_muB": {"r²SCAN+rVV10": 1.0, "HSE06+rVV10": 1.0, "rev-vdW-DF2": 1.0, "RPBE": 1.0}, "energies": {"barrier_from_above_eV": {"r²SCAN+rVV10": 3.59, "HSE06+rVV10": 3.99, "rev-vdW-DF2": 3.64, "RPBE": 3.85}, "barrier_from_below_eV": {"r²SCAN+rVV10": 1.94, "HSE06+rVV10": 2.36, "rev-vdW-DF2": 1.93, "RPBE": 2.25}, "binding_energy_eV": {"r²SCAN+rVV10": 3.26, "HSE06+rVV10": 2.98, "rev-vdW-DF2": 2.82, "RPBE": 2.17}, "top_over_the_free_atom_eV": {"r²SCAN+rVV10": 0.33, "HSE06+rVV10": 1.01, "rev-vdW-DF2": 0.82, "RPBE": 1.69}, "deepest_minimum_over_the_solid_metal_eV": {"r²SCAN+rVV10": 0.88}, "top_over_the_solid_metal_eV": {"r²SCAN+rVV10": 4.47}, "deepest_minimum_over_an_adatom_on_the_perfect_sheet_eV": {"r²SCAN+rVV10": -1.94, "HSE06+rVV10": -2.06, "rev-vdW-DF2": -1.83, "RPBE": -1.72}, "top_over_an_adatom_on_the_perfect_sheet_eV": {"r²SCAN+rVV10": 1.65, "HSE06+rVV10": 1.93, "rev-vdW-DF2": 1.81, "RPBE": 2.13}}, "agreement": {"barrier_from_above": "The 4 functionals span 0.40 eV (11% of r²SCAN+rVV10's value), and agree on the sign.", "binding_energy": "The 4 functionals span 1.09 eV (33% of r²SCAN+rVV10's value), and agree on the sign.", "top_over_the_free_atom": "The 4 functionals span 1.36 eV (412% of r²SCAN+rVV10's value), and agree on the sign."}, "rates": {"about": "log₁₀ of the passages a second of an atom at the upper landing, by Arrhenius's law with an assumed, and not calculated, attempt frequency of 10¹³ per second. It leaves out getting away on the far side, and the atom's leaving by easier ways.", "at_100_C": {"r²SCAN+rVV10": -35.5, "HSE06+rVV10": -40.9, "rev-vdW-DF2": -36.2, "RPBE": -39.0, "spread_in_decades": 5.4}, "at_400_C": {"r²SCAN+rVV10": -13.9, "HSE06+rVV10": -16.9, "rev-vdW-DF2": -14.3, "RPBE": -15.8, "spread_in_decades": 3.0}}, "landing_from_above": {"height_A": 1.75, "nearest_neighbours_A": {"W": [2.56, 2.57, 2.58]}, "guest_hirshfeld_moment_muB": 0.13, "guest_bader_charge_e": 0.0, "largest_move_of_a_sheet_atom_A": 0.17, "cell_moment_muB": {"r²SCAN+rVV10": 1.0, "HSE06+rVV10": 1.0, "rev-vdW-DF2": 1.0, "RPBE": 1.0}, "highest_filled_and_lowest_empty_level_from_the_upper_vacuum_eV": {"r²SCAN+rVV10": [-4.57, -4.15], "HSE06+rVV10": [-4.87, -4.0]}}, "landing_from_below": {"height_A": -2.79, "nearest_neighbours_A": {"Se": [2.31, 2.31, 2.32], "W": [2.75]}, "guest_hirshfeld_moment_muB": 0.09, "guest_bader_charge_e": 0.42, "largest_move_of_a_sheet_atom_A": 0.18, "cell_moment_muB": {"r²SCAN+rVV10": 1.0, "HSE06+rVV10": 1.0, "rev-vdW-DF2": 1.0, "RPBE": 1.0}, "highest_filled_and_lowest_empty_level_from_the_upper_vacuum_eV": {"r²SCAN+rVV10": [-4.58, -3.92], "HSE06+rVV10": [-4.85, -3.75]}}, "top_of_the_path": {"height_A": -0.01, "nearest_neighbours_A": {"W": [2.31, 2.31, 2.34], "Se": [2.46, 2.46, 2.51, 2.51, 2.64, 2.65]}, "guest_hirshfeld_moment_muB": 0.03, "guest_bader_charge_e": 0.1, "largest_move_of_a_sheet_atom_A": 0.48, "cell_moment_muB": {"r²SCAN+rVV10": 1.0, "HSE06+rVV10": 1.0, "rev-vdW-DF2": 1.0, "RPBE": 1.0}, "highest_filled_and_lowest_empty_level_from_the_upper_vacuum_eV": {"r²SCAN+rVV10": [-4.79, -4.5], "HSE06+rVV10": [-4.99, -4.4]}, "energy_of_bending_the_sheet_alone_eV": 2.65}, "path": {"about": "From above to below, in r²SCAN+rVV10, without the finer mesh. Energies count from the landing from above, and the images' include the smearing's entropy.", "steps": [{"minimum_eV": 0.0, "height_A": 1.75, "nearest_neighbours_A": {"W": [2.56, 2.57, 2.58]}}, {"hop": "climbed", "top_eV": 2.15, "images_height_A": [1.75, 1.88, 2.22, 2.53, 2.96, 3.3, 3.33, 3.16], "images_eV": [0.0, 0.17, 0.86, 1.43, 2.0, 2.15, 2.08, 1.96], "images_cell_moment_muB": [1.0, 1.0, 1.0, 1.0, 1.0, 1.0, 1.0, 1.0]}, {"minimum_eV": 1.96, "height_A": 3.16, "nearest_neighbours_A": {"Se": [2.4, 2.43, 2.43]}}, {"hop": "climbed", "top_eV": 2.32, "images_height_A": [3.16, 2.77, 2.13, 1.92, 1.36], "images_eV": [1.96, 2.19, 2.32, 2.31, 2.29], "images_cell_moment_muB": [1.0, 1.0, 1.0, 1.0, 1.0]}, {"minimum_eV": 2.29, "height_A": 1.36, "nearest_neighbours_A": {"Se": [2.21, 2.21, 2.25], "W": [2.48, 2.48, 2.57]}}, {"hop": "climbed", "top_eV": 3.61, "images_height_A": [1.36, 0.82, -0.01, -0.68, -1.01, -1.55, -1.97, -2.49, -3.11], "images_eV": [2.29, 2.57, 3.61, 2.93, 2.61, 2.42, 2.26, 2.19, 1.99], "images_cell_moment_muB": [1.0, 1.0, 1.0, 1.0, 1.0, 1.0, 1.0, 1.0, 1.0]}, {"minimum_eV": 1.99, "height_A": -3.11, "nearest_neighbours_A": {"Se": [2.4, 2.4, 2.41]}}, {"hop": "climbed", "top_eV": 2.09, "images_height_A": [-3.11, -3.27, -3.16, -2.96, -2.79], "images_eV": [1.99, 2.09, 2.02, 1.79, 1.66], "images_cell_moment_muB": [1.0, 1.0, 1.0, 1.0, 1.0]}, {"minimum_eV": 1.66, "height_A": -2.79, "nearest_neighbours_A": {"Se": [2.31, 2.31, 2.32], "W": [2.75]}}], "crosses_this_far_from_the_axis_A": 3.6, "higher_paths_tops_eV": [3.78, 4.15]}, "structures": {"about": "Cartesian positions in Å, from r²SCAN+rVV10, of the guest and of 24 of the sheet's atoms about its way.", "cell": [[14.846, 8.572, 0.0], [-14.846, 8.572, 0.0], [0.0, 0.0, 17.0]], "empty": ["W 1.53 0.88 -0.10", "Se 3.18 0.00 1.62", "Se 3.28 0.02 -1.70", "Se -4.93 2.85 1.68", "Se -4.95 2.86 -1.65", "W -1.53 0.88 -0.10", "Se 0.00 0.00 -1.87", "W -3.29 3.78 0.00", "Se -1.59 2.75 1.62", "Se -1.66 2.83 -1.70", "W 0.00 3.77 -0.04", "Se 1.59 2.75 1.62", "Se 1.66 2.83 -1.70", "Se 0.00 5.66 1.66", "W -3.27 -1.89 -0.04", "Se -1.59 -2.75 1.62", "Se -1.62 -2.85 -1.70", "W 0.00 -1.77 -0.10", "Se 1.59 -2.75 1.62", "Se 1.62 -2.85 -1.70", "Se -4.90 -2.83 1.66", "W -4.92 0.96 0.00", "Se -3.18 0.00 1.62", "Se -3.28 0.02 -1.70"], "landing_from_above": ["Cu -0.06 0.04 1.67", "W 1.63 0.87 -0.07", "Se 3.25 -0.03 1.65", "Se 3.31 0.00 -1.71", "Se -4.94 2.85 1.66", "Se -4.96 2.86 -1.67", "W -1.68 0.96 -0.11", "Se -0.02 0.01 -1.76", "W -3.29 3.81 -0.01", "Se -1.63 2.80 1.64", "Se -1.67 2.89 -1.73", "W -0.01 3.77 -0.02", "Se 1.60 2.76 1.63", "Se 1.65 2.84 -1.69", "Se 0.00 5.68 1.66", "W -3.28 -1.88 -0.02", "Se -1.59 -2.77 1.63", "Se -1.63 -2.85 -1.69", "W 0.06 -1.85 -0.07", "Se 1.64 -2.79 1.65", "Se 1.65 -2.87 -1.71", "Se -4.92 -2.83 1.66", "W -4.94 0.95 -0.01", "Se -3.24 0.01 1.64", "Se -3.34 0.00 -1.73"], "landing_from_below": ["Cu -1.72 0.99 -2.95", "W 1.56 0.84 -0.11", "Se 3.18 -0.01 1.63", "Se 3.32 0.02 -1.70", "Se -4.93 2.85 1.66", "Se -4.98 2.87 -1.68", "W -1.60 0.92 -0.20", "Se 0.08 -0.05 -1.92", "W -3.31 3.80 -0.03", "Se -1.61 2.74 1.55", "Se -1.66 2.99 -1.78", "W 0.02 3.78 -0.05", "Se 1.59 2.72 1.60", "Se 1.68 2.83 -1.70", "Se 0.00 5.65 1.66", "W -3.26 -1.90 -0.06", "Se -1.57 -2.74 1.60", "Se -1.61 -2.87 -1.70", "W 0.05 -1.77 -0.11", "Se 1.60 -2.75 1.63", "Se 1.64 -2.88 -1.70", "Se -4.89 -2.83 1.66", "W -4.95 0.97 -0.03", "Se -3.18 0.02 1.55", "Se -3.42 -0.05 -1.78"], "top_of_the_path": ["Cu -3.15 1.82 0.01", "W 1.61 0.93 -0.16", "Se 3.19 0.00 1.59", "Se 3.35 0.00 -1.74", "Se -4.95 2.86 1.65", "Se -4.97 2.87 -1.59", "W -1.13 0.65 0.02", "Se 0.13 -0.07 -1.95", "W -3.27 4.12 0.02", "Se -1.52 2.79 1.65", "Se -1.60 2.84 -1.61", "W 0.07 3.81 -0.02", "Se 1.64 2.76 1.62", "Se 1.69 2.87 -1.74", "Se 0.00 5.70 1.67", "W -3.27 -1.97 -0.02", "Se -1.57 -2.79 1.62", "Se -1.64 -2.90 -1.74", "W 0.00 -1.85 -0.16", "Se 1.59 -2.77 1.59", "Se 1.68 -2.90 -1.74", "Se -4.94 -2.85 1.67", "W -5.21 0.77 0.02", "Se -3.17 -0.08 1.65", "Se -3.26 -0.03 -1.61"]}, "notes_on_the_results": {"doubts": ["The path crosses the sheet about 3.6 Å from the defect's middle, and so beside the opening."]}, "run_times": ["relaxation with r²SCAN+rVV10 in our DFT code (3 atoms): 8 s on 8 vCPUs (AMD EPYC).", "starting structures, relaxed by the learned potential PET-MAD-S 1.6 (80 atoms): 46 s on 4 vCPUs (AMD EPYC).", "r²SCAN+rVV10 relaxations in our DFT code, with searches for lower electronic states, 25 runs (80 to 81 atoms): 137 to 263 s each on 16 vCPUs (AMD EPYC).", "a search for resting places and paths, by the learned potential PET-MAD-S 1.6 (81 atoms): 839 s on 8 vCPUs (Intel Xeon).", "r²SCAN+rVV10 climbing elastic band in our DFT code, with a search for lower electronic states at its top, 8 runs (81 atoms): 594 to 1,340 s each on 16 vCPUs (AMD EPYC).", "single points in our DFT code, with searches for lower electronic states, by r²SCAN+rVV10, rev-vdW-DF2, RPBE, 5 runs (1 to 81 atoms): 31 to 584 s each on 16 vCPUs (AMD EPYC).", "HSE06+rVV10 single point in our DFT code, started from r²SCAN+rVV10's, with searches for lower electronic states, 4 runs (1 to 81 atoms): 22 to 67 s each on one H200.", "single points in our DFT code, with searches for lower electronic states, by r²SCAN+rVV10 (80 atoms): 231 s on 16 vCPUs (AMD EPYC).", "HSE06+rVV10 single point in our DFT code, started from r²SCAN+rVV10's, with searches for lower electronic states (80 atoms): 42 s on one H100.", "r²SCAN+rVV10 relaxation of the solid metal in our DFT code (1 atoms): 8 s on 8 vCPUs (AMD EPYC)."]}